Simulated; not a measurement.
{"formula": "CuZn2WO6", "space_group": "P1", "property": "band gap", "method": {"name": "HSE06, without phonons or spin–orbit coupling, but for the values that name the coupling", "program": "dft", "known_error": "In our tests on nine magnetic oxides of copper, HSE06's gap was always wider than the measured one, by 1.4 eV on average."}, "notes": ["Whether the gap is direct is judged in the zone of the magnetic cell, which is twice as large as the crystal's primitive cell and folds its bands.", "Excitations within a partly filled d shell can absorb light far below this gap.", "That is with the moments along c, and is only an estimate, since a magnet's band edges may be other states in the two methods.", "The remaining notes are on the crystal's structure and ground state.", "r²SCAN can choose the wrong magnetic order, or give one to a crystal that really has none."], "values": {"band_gap_eV": 3.46, "gap_type": "indirect", "least_direct_gap_eV": 3.57, "band_gap_with_spin_orbit_eV": 3.44, "sizes_of_the_largest_moments_within_atomic_spheres_μB": {"Cu": 0.75}}, "structure": {"cell": {"a": 4.906, "b": 5.33, "c": 5.353, "alpha": 64.22, "beta": 63.94, "gamma": 89.94}, "sites": [["Cu", "1a", 0, 0, 0], ["Zn", "1a", 0.1927, 0.6836, 0.5421], ["Zn", "1a", 0.7523, 0.1419, 0.5541], ["W", "1a", 0.488, 0.4961, 0.0067], ["O", "1a", 0.145, 0.2356, 0.1328], ["O", "1a", 0.2398, 0.7394, 0.1435], ["O", "1a", 0.4968, 0.3368, 0.3832], ["O", "1a", 0.5476, 0.7462, 0.5903], ["O", "1a", 0.799, 0.3053, 0.8245], ["O", "1a", 0.8809, 0.8141, 0.8162]], "relaxed_in": "r²SCAN", "starting_structure": "a calculated one from the Materials Project"}, "ground_state": {"method": "r²SCAN", "program": "dft", "energy_above_hull_meV_per_atom": 84, "band_gap_eV": 1.51, "band_gap_with_spin_orbit_eV": 1.49, "magnetic_order": "antiferromagnetic"}, "notes_on_the_results": {"notes": ["The gap with spin–orbit coupling is HSE06's, less the 0.02 eV that the coupling takes from the gap in r²SCAN on this structure."]}, "run_times": {"this_property": ["HSE06 single point with band energies (20 atoms, 40 k-points, bands at 7 k-points, spin-polarised): 92 s on 16 vCPUs (AMD EPYC)."]}}